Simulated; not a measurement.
{"formula": "AuIn5Te8", "space_group": "C2", "property": "piezoelectric response", "method": {"name": "r²SCAN+rVV10, from the Berry phases and stresses of strained cells, the Born charges and the vibrations at Γ, at 0 K, with the response to a field in r²SCAN", "program": "dft", "known_error": "In our tests of r²SCAN on three crystals like wurtzite, d₃₃ was 2 to 20% from the measured one, and a soft crystal's coefficients, or those whose electrons' and atoms' parts largely cancel, can be much further off."}, "notes": ["The coefficients are the independent ones of one domain, in Voigt's notation, with x along a and y in the plane of a and b. e is for a held strain, and d for a free crystal. Both change sign in the inverted crystal.", "The remaining notes are on the crystal's structure and ground state.", "The ground state's two gaps alone don't show whether spin–orbit coupling has inverted the bands.", "Without spin–orbit coupling, a narrow gap in r²SCAN+rVV10 of a compound of Sb, Te, Hg or Tl can be too wide as well as too narrow.", "With spin–orbit coupling a gap in r²SCAN+rVV10 is usually too narrow, unless the bands are inverted, so it needn't be nearer the real one than the gap without."], "caution": "Some of these results are doubtful; see the notes after them.", "values": {"largest_longitudinal_e_C_per_m2": 0.2, "largest_longitudinal_d_pC_per_N": 4.8, "largest_shear_d_pC_per_N": 8.9, "size_of_hydrostatic_d_pC_per_N": 0.3, "largest_longitudinal_g_mV_m_per_N": 39.1, "largest_thickness_coupling_k2_percent": 0.6, "largest_shear_thickness_coupling_k2_percent": 1.2, "largest_clamped_film_e31f_C_per_m2": 0.2, "largest_harvesting_figure_GPa": 0.33, "e_C_per_m2": {"e14": -0.04, "e16": -0.15, "e21": -0.18, "e22": 0.03, "e23": 0.18, "e25": -0.02, "e34": 0.16, "e36": -0.02}, "d_pC_per_N": {"d14": -1.8, "d16": -7.3, "d21": -4.7, "d22": 1.2, "d23": 3.8, "d25": -2.7, "d34": 7.6, "d36": -1.0}, "elastic_constants_GPa": {"C11": 54.7, "C12": 24.1, "C13": 11.2, "C22": 41.6, "C23": 23.8, "C33": 54.6, "C44": 20.7, "C55": 9.1, "C66": 20.8, "C15": 0.0, "C25": 0.0, "C35": 0.1, "C46": -0.2}}, "structure": {"cell": {"a": 8.832, "b": 12.441, "c": 8.834, "beta": 90.15}, "sites": [["Au", "2a", 0, 0, 0], ["In", "2a", 0, 0.485, 0], ["In", "2b", 0, 0.0086, 0.5], ["In", "2b", 0, 0.4952, 0.5], ["In", "4c", 0.2367, 0.2466, 0.2431], ["Te", "4c", 0.0194, 0.6331, 0.2474], ["Te", "4c", 0.034, 0.1334, 0.7575], ["Te", "4c", 0.2396, 0.8619, 0.0261], ["Te", "4c", 0.2453, 0.8603, 0.4751]], "relaxed_in": "r²SCAN+rVV10", "starting_structure": "a guess, made by putting other elements into another crystal's structure, and relaxing or resizing it with learned potentials"}, "ground_state": {"method": "r²SCAN+rVV10", "program": "dft", "energy_above_hull_meV_per_atom": 0, "magnetic_order": "none"}, "notes_on_the_results": {"notes": ["The longitudinal e is largest in size along (x, y, z) = (−0.07, 0.59, 0.80), at +0.20 C/m². Of that, −0.55 comes from the electrons with the atoms held, and +0.75 from the atoms' shifts.", "A plate's most nearly longitudinal thickness vibration has a coupling k² of up to 0.6%, with the plate's normal along (x, y, z) = (−0.08, 0.60, 0.80). Along it, the static permittivity with the cell held is 13.6, and the stiffness against stretching is 58 GPa. A shear thickness vibration's k² is up to 1.2%, with the normal along (x, y, z) = (−0.55, 0.71, 0.44). Its motion is along (x, y, z) = (0.65, 0.07, 0.76), with an e of 0.18 C/m² in size and a stiffness at zero field of 20.9 GPa. The static permittivity along that normal is 13.8.", "In a film that its substrate holds in the plane, the transverse coefficient e₃₁,f, which is the charge on its faces for a stretch in the plane, is up to 0.20 C/m² in size, with the film's normal along b. With that normal, e₃₁,f is −0.20 C/m² for a stretch along (x, y, z) = (1.00, 0.00, 0.07), against +0.17 for one across that. Of the −0.20, +0.49 comes from the electrons with the atoms held, and −0.69 from the atoms' shifts. The harvesting figure e₃₁,f²/ε is up to 0.33 GPa, with the normal along b, where the film's relative permittivity is 13.8.", "In size, the largest longitudinal d is 4.8 pC/N, along (x, y, z) = (−0.09, 0.61, 0.79). The largest voltage coefficient g of a plate with electrodes on its faces, which is d over the free crystal's permittivity, both along its normal, is 39.1 mV m/N, along (x, y, z) = (−0.09, 0.60, 0.79). The largest shear coefficient of any cut is 8.9 pC/N in size, with the field along b, and the shear in the plane normal to the field. The hydrostatic coefficient, which is the polarisation that an equal pressure on all sides gives, is 0.3 pC/N in size. For a field along the polar axis, in whichever sense gives the larger result, the least of the three principal strain coefficients is −4.0 pC/N.", "The electrons' and the atoms' parts largely cancel, so e and the figures that follow from it are rough.", "Spin–orbit coupling may invert the bands, and these values, which leave it out, could then be far off."]}, "run_times": {"this_property": ["r²SCAN+rVV10 finite-difference Γ-point phonons with their ground state (14 atoms, 72 k-points): 21 min on 16 vCPUs (Intel Xeon).", "r²SCAN DFPT permittivity and Born charges with their ground state (14 atoms, 72 k-points, further k-points of its own for the field's response): 7.0 min on 16 vCPUs (Intel Xeon).", "r²SCAN+rVV10 single point with Berry-phase polarisation, 9 runs (14 atoms, 180 k-points): 30 to 92 s each on 16 vCPUs (Intel Xeon), summing to 7.4 min.", "Together these used 9.4 vCPU-hours."]}}